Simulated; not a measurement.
{"material": "amorphous Zr₆₄Ta₃₆ oxide", "nominal_atomic_percent": {"O": 68.55, "Ta": 11.32, "Zr": 20.13}, "how_its_cells_were_made": "The learned potential PET-MAD-S 1.6 cooled 6 melts of about 101 atoms (starting temperature 4200 to 4500 K) at 93 to 98 K/ps, with its pressure corrected to DFT's, to 45% of their starting temperature, and then to 300 K in a few ps. VASP, in r²SCAN+rVV10 without spin, then relaxed each glass's atoms and volume at 0 K. Springs kept the hot anions from pairing. So fast a quench leaves more disorder than a real glass has, and the composition may really crystallise or unmix.", "cells": 6, "density": {"method": "The volume that VASP's r²SCAN+rVV10 gave after the learned potential's quench.", "known_error": "It was 4% from the measured density (root mean square) in 45 oxide glasses and dense films.", "g_per_cm3": 6.53}, "thermal_conductivity": {"method": "Calculated by the harmonic theory of Allen and Feldman, in r²SCAN+rVV10 without spin, by our plane-wave PAW DFT code. That relaxed each cell's atoms again at its volume, to 0.003 eV/Å, and found its force constants by perturbation theory, at 500 eV and Γ. They were interpolated to 4×4×4 wavevectors, with the long-ranged forces of the Born charges. A mode's diffusivity sums its couplings to the others by the heat flux, and we gave that sum's delta function a Gaussian's standard deviation of 1.1 to 1.2 meV, which is four spacings of the lower half of the modes. The modes have Bose–Einstein statistics, and the structure is frozen at every temperature. Anharmonicity, the long free paths of sound waves, any electrons' heat and a film's interfaces are left out.", "known_error": "It usually reads low, and it failed its check on films. For about 55 bulk oxide glasses at room temperature, it gave a median 0.8 of the measured value, and 0.65 to 1.1 for eight in ten. About a quarter of those were measured as diffusivities, which we multiplied by our own heat capacities. For 19 oxide and nitride films the median was 0.8 too, but that range was 0.5 to 1.6, and it predicted the changes between one laboratory's films no better than assuming none. In–Zn and In–Ga–Zn oxides read 0.45 to 0.75, and no oxide of Hf or Zr could be checked. Other temperatures are nearly unchecked, and the cold values can be much lower still, as Si₃N₄'s was at 100 K.", "numerical_tests": "In tests on three to fourteen oxide cells each, other k-points, a higher cutoff or HSE06 moved the value at 300 K by under 2%. Twice the atoms moved Al₂O₃'s by 2%, and SiO₂'s by −1 ± 8%. VASP's force constants, with our own sum, agreed within 3% in two cells.", "at_300_k_w_per_m_k": 0.891, "its_standard_error_over_the_cells": 0.02, "by_cell_at_300_k_w_per_m_k": {"1": 0.865, "2": 0.897, "3": 0.945, "4": 0.925, "5": 0.84, "6": 0.874}, "thermal_diffusivity_at_300_k_mm2_per_s": 0.363, "by_temperature_w_per_m_k": {"100 K": 0.423, "150 K": 0.599, "200 K": 0.729, "250 K": 0.823, "300 K": 0.891, "400 K": 0.977, "500 K": 1.02, "600 K": 1.05}}, "minimum_thermal_conductivity": {"method": "Cahill and Pohl's formula, for comparison, with the speeds of sound from Voigt's averages of VASP's r²SCAN+rVV10 elastic constants. For those a learned potential proposed how the ions follow a strain.", "known_error": "For about 75 oxides and nitrides, the value at 300 K was a median 1.0 times the measured one, and 0.7 to 1.6 for eight in ten. Such cells' Young's moduli average about a fifth under the measured ones, so the speeds are probably a tenth low.", "longitudinal_and_transverse_speeds_km_per_s": [5.04, 2.64], "at_300_k_w_per_m_k": 0.94, "at_high_temperature_w_per_m_k": 1.1}, "thermodynamics": {"method": "Our harmonic sums over the same r²SCAN+rVV10 modes of our DFT code, at constant volume.", "known_error": "They weren't checked against measurements. They leave out anharmonicity, expansion, the glass transition and the configurational entropy.", "heat_capacity_j_per_g_k": {"100 K": 0.15, "150 K": 0.231, "200 K": 0.294, "250 K": 0.341, "300 K": 0.376, "400 K": 0.42, "500 K": 0.445, "600 K": 0.461}, "vibrational_entropy_at_300_k_j_per_k_and_mole_of_atoms": 19.3, "zero_point_energy_mev_per_atom": 69.8}, "vibrations": {"method": "Our sums over the same harmonic r²SCAN+rVV10 modes and Allen–Feldman diffusivities of our DFT code, with the cells pooled. A participation ratio is 1 where all atoms share a mode's energy equally.", "known_error": "They weren't checked against measurements. In four cells of various glasses, VASP's wavenumbers agreed within about 5 cm⁻¹ (root mean square). So small a cell describes the lowest band poorly, and overstates a localised mode's participation ratio.", "columns": ["per cent of the modes", "their mean diffusivity in mm²/s", "per cent of the conductivity at 300 K", "their mean participation ratio at Γ", "per cent of the infrared intensity at Γ, by the Born charges of every cell"], "by_wavenumber_per_cm": {"0 to 50": [1.6, 0.86, 5.1, 0.19, 0.2], "50 to 100": [6.4, 0.529, 12.3, 0.24, 0.7], "100 to 150": [8.5, 0.441, 13.5, 0.3, 1.6], "150 to 200": [8.9, 0.393, 12.1, 0.38, 3.5], "200 to 250": [8.9, 0.347, 10.3, 0.4, 6.4], "250 to 300": [8.8, 0.32, 8.9, 0.41, 11.1], "300 to 350": [7.9, 0.307, 7.3, 0.41, 12.3], "350 to 400": [7.3, 0.308, 6.4, 0.39, 10.8], "400 to 450": [7.2, 0.304, 5.8, 0.37, 10.5], "450 to 500": [6.7, 0.286, 4.6, 0.32, 10.1], "500 to 550": [5.7, 0.285, 3.6, 0.3, 7.7], "550 to 600": [4.9, 0.287, 2.9, 0.26, 7.0], "600 to 650": [4.2, 0.303, 2.3, 0.25, 6.0], "650 to 700": [3.2, 0.312, 1.7, 0.25, 3.6], "700 to 750": [2.8, 0.31, 1.3, 0.26, 2.7], "750 to 800": [2.4, 0.343, 1.1, 0.22, 1.8], "800 to 850": [2.1, 0.212, 0.5, 0.15, 1.7], "850 to 900": [1.4, 0.174, 0.2, 0.1, 1.3], "900 to 950": [0.7, 0.091, 0.1, 0.05, 0.7], "950 to 1000": [0.3, 0.017, 0.0, 0.04, 0.2]}}, "dielectric_response": {"method": "Perturbation theory in r²SCAN+rVV10 by our DFT code, on a shifted 2×2×2 mesh, with the ions' part from the harmonic modes at Γ. One soft mode can dominate that part in a cell, so these are medians over every cell.", "known_error": "These weren't themselves checked against measurements. In 356 oxide cells both constants were a median 2% above those of a method in VASP, whose static constant erred by about 25% against measured oxides. That one was 1.6 to 1.8 times too high for five of nine films with much La or Zr, and only 0.4 to 0.6 of the four highest measured constants, those of Nb₂O₅, SrTa₂O₆, LaLuO₃ and a bismuth borate.", "electronic_dielectric_constant": 4.67, "static_dielectric_constant": 23.5, "mean_born_charges_e": {"O": -2.56, "Ta": 6.01, "Zr": 5.3}}, "run_times": ["r²SCAN+rVV10 relaxation, perturbation theory with a field and Allen–Feldman sums in our DFT code, 6 runs (98 to 102 atoms): 530 to 610 s each on 16 vCPUs (AMD EPYC)."]}